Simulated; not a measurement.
{"formula": "La4Mg3Ni", "space_group": "P4/mmm", "property": "magnetic ground state among collinear orders", "method": {"name": "r²SCAN", "program": "dft", "known_error": "On metals with no moment on V to Ni or in an f shell in our tests, it told rightly whether a magnet has a net moment or is an antiferromagnet in 4 of 7, gave moments to 7 of 18 that have no magnetic order, and made weak magnets' moments several times too large. Its competing phases and elements may have used any of our builds. Put on one zero, their energies agreed within 0.13 meV per atom in nine of ten, but about one magnetic run in fifty ended in another state."}, "notes": ["The moments are spins alone, and a site's is that within a sphere whose radius is about 0.4 of its atom's shortest bond.", "A label such as La1 counts that element's sites, in the structure's order."], "caution": "Some of these results are doubtful; see the notes after them.", "values": {"magnetic_order": "antiferromagnetic", "kind_of_order_is_decided_in_this_method": false, "net_moment_μB_per_formula_unit": 0.0, "site_moments_μB": {"La1": [0.15, -0.15]}, "list_of_orders": [{"order": "the ground state's order (spins opposed in all of the La1–La1 pairs at 4.27 Å)", "energy_meV_per_magnetic_atom": -7.3}, {"order": "parallel spins", "energy_meV_per_magnetic_atom": -3.7}, {"order": "no moments", "energy_meV_per_magnetic_atom": 0}]}, "structure": {"cell": {"a": 3.767, "c": 16.3}, "sites": [["La", "2g", 0, 0, 0.1311], ["La", "2g", 0, 0, 0.4021], ["Mg", "1c", 0.5, 0.5, 0], ["Mg", "2h", 0.5, 0.5, 0.263], ["Ni", "1d", 0.5, 0.5, 0.5]], "relaxed_in": "r²SCAN", "starting_structure": "a calculated one from the Alexandria database"}, "ground_state": {"method": "r²SCAN", "program": "dft", "energy_above_hull_meV_per_atom": 54}, "notes_on_the_results": {"notes": ["By their coarse meshes of k-points, the list's energies can be several meV off.", "The magnetic order is undecided, since the lowest states are too close to rank with confidence. One of them has a net moment of 0.4 μB per formula unit, and the values are for another. Spins are parallel out to 3.77 Å, and opposed in all of the La1–La1 pairs at 4.27 Å and in none at 5.33 Å. The spins form (001) layers 4.3 to 12.0 Å apart, two up and two down. DFT often gives a metal weak moments that the real one lacks, so this one's may not be real.", "This is the lowest state found from seven collinear starts. The list's distances and energies, per magnetic atom, are from rougher runs with fewer k-points, on the structure relaxed from parallel spins. With the full k-points, and relaxed only where that promised a gain, this state lies 3.3 meV per magnetic atom below parallel spins. Relaxing this order promised next to no gain, so its structure is the one to which the parallel start relaxed. The atoms that count as magnetic here are half of the La."]}}